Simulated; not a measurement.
{"formula": "RbCO", "space_group": "I4/mmm", "property": "refractive index and optical absorption", "method": {"name": "r²SCAN by independent particles, moved to HSE06's gap, without excitons, local fields, phonons or spin–orbit coupling", "program": "dft", "known_error": "In our tests on 54 crystals with direct gaps over 1.2 eV, it missed the refractive index measured below the gap by 3% on average, while Abbe numbers were about a quarter too high, and absorption near the edge was often only half the measured."}, "notes": ["Local fields, which are strong in a molecule or a molecular ion, would lower the index most along its bonds, and can halve the birefringence, though they hardly changed a carbonate's.", "The onsets share the error of HSE06's gap. In our tests on 150 semiconductors to which it gave 1 to 4 eV, HSE06 missed the measured gap by 0.3 eV on average, and was up to about 1 eV too narrow in ionic ones.", "The remaining notes are on the crystal's structure and ground state.", "The gap in r²SCAN is typically 20 to 30% too narrow, by our tests."], "values": {"refractive_index_at_long_wavelengths": 1.7, "electronic_permittivity": 2.9, "refractive_index_at_589_nm": 1.73, "refractive_index_at_589_nm_by_polarisation": {"across c": 1.6, "along c": 1.98}, "birefringence_at_long_wavelengths": 0.351, "birefringence_at_589_nm": 0.378, "abbe_number": 31, "onset_of_direct_absorption_at_1_per_μm_eV": 4.65, "onset_above_band_gap_eV": 1.14, "onset_of_direct_absorption_at_10_per_μm_eV": 5.51, "direct_absorption_at_589_nm_per_μm": 0, "efficiency_of_an_ideal_solar_cell_0.5_μm_thick_by_direct_absorption_percent": 0.2}, "structure": {"cell": {"a": 4.126, "c": 12.999}, "sites": [["Rb", "4e", 0, 0, 0.1388], ["C", "4e", 0, 0, 0.4526], ["O", "4e", 0, 0, 0.3529]], "relaxed_in": "r²SCAN", "starting_structure": "a calculated one from the Materials Cloud three-dimensional crystals database, as copied in the data set Massive Atomic Diversity"}, "ground_state": {"method": "r²SCAN", "program": "dft", "energy_above_hull_meV_per_atom": 353, "magnetic_order": "none"}, "notes_on_the_results": {"notes": ["Every transition is moved up by 0.75 eV, which makes the least direct gap 3.53 eV, as in HSE06. That is also its band gap, to within 0.02 eV.", "The transition across r²SCAN's least direct gap, at Γ, is weak: its Kane energy 2|p|²/m is 0.08 eV, as a mean over polarisations (0.11 across c and 0.00 along c). That is summed over the 2 transitions within about 0.03 eV of the lowest. No transition at that point up to 3.0 eV higher has a mean Kane energy of 1 eV.", "Direct absorption that is under 1 per μm, but can still matter in a thick piece, begins at the least direct gap of 3.53 eV.", "Some polarisation reaches 1 per μm at 4.20 eV, and at 5.67 eV all of them do, a spread of 1.47 eV. By axis, it is first reached at 4.20 eV across c and 5.67 eV along c.", "Up to 11 eV, the mean ε₂, smoothed by 0.1 eV, has peaks of 3.8 at 6.2 eV, 3.5 at 7.3 eV and 4.0 at 7.9 eV."]}, "run_times": {"this_property": ["HSE06 single point with band energies (6 atoms, 147 k-points, bands at 4 k-points): 6 s on 16 vCPUs (AMD EPYC).", "r²SCAN single point with independent-particle optics (6 atoms, 147 k-points, 42 bands, k·p interpolation between the k-points): 16 s on 4 vCPUs (AMD EPYC).", "r²SCAN single point with independent-particle optics (6 atoms, 147 k-points, 1 k-point for the optics, 12 empty bands): 5 s on 4 vCPUs (AMD EPYC).", "Together these used 3.0 vCPU-minutes."]}}